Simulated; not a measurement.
{"material": "Ru(0001) on Nb₂O₅(100) (B-type pentoxide structure)", "family": "metal films on oxides and halides", "design": {"metal": "Ru(0001)", "substrate": "Nb2O5(100)"}, "interface": "Ru(0001) on Nb₂O₅(100) (B-type pentoxide structure)", "metal_structure": "hcp", "model": "A clean film on a clean face, at 0 K. It is strained to a common cell with at least six of its atoms to a layer, and never to a smaller one or a multiple of that, even where the two lattices match, so it usually meets the face at many different sites. The work of adhesion is the work to part them, or twice the metal's surface energy if that is less. The contact angle follows from it by the Young–Dupré equation.", "method": "r²SCAN+rVV10 with PAW at 450 eV, in the DFT code. The learned potential PET-MAD searched for the face's reconstruction and the film's placing, and DFT relaxed the lowest that it found, with the ceramic's lower half held and the film's outer layers rigid. There is no dipole correction. Each material's crystal and surface energy, and an insulator's band edges, were calculated once beforehand, and aren't among this design's timed runs.", "check_against_measurements": {"summary": "The work of adhesion was compared with published wetting, mostly read at second hand (Harding 1970, Ogino 1973, Li 1992, Gladkikh 2015, and others). Nearly all is of liquid drops, whose works were divided by 0.78, the median ratio of the liquids' measured tensions to the calculated surface energies. On 46 pairs, changes were 0.73 J/m² off, against 0.84 for predicting none, but changes of substrate alone were no better than predicting none, and Fe, Co and Ni on silica came out about 1 J/m² too low. So the least change is supported only for a change of metal. A single contact angle, fitted to all pairs, does better, at 0.60. Pairs that reacted in the laboratory were left out, though some are allowed here, such as Ti on MgO. The angle was not scored, and the height and the barrier are unchecked. Three pairs that were found later, on Y₂O₃ and BaTiO₃, were missed by 0.4 to 0.6 J/m², and leave those figures nearly as they are. Only 16 of the listed crystals were compared, so the rest are unchecked, as are films of Sb, Bi and compounds.", "properties": {"work of adhesion": {"bar": "missed, with an error in a change of 0.73 J/m² where at most 0.45 was allowed, and 73% of signs right where 80% were needed", "least_change_taken_as_resolved": "0.8 J/m²"}}, "failed": {"a work of adhesion's change between two substrates": "an error in a change of 0.68 J/m², against a bar of 0.45 and 0.60 for predicting no change"}}, "warnings": ["A barrier below about 1 eV may be no barrier at all, since r²SCAN's Fermi level stops near its own conduction edge, which lies up to 0.8 eV below HSE06's.", "There is no Hubbard U, and no spin unless the metal is a magnet, so electrons that pass to the oxide's cations are poorly described."], "work_of_adhesion_J_per_m2": 1.57, "work_to_part_J_per_m2": 1.57, "work_to_part_before_sides_relax_J_per_m2": 2.65, "work_to_part_by_PET_MAD_J_per_m2": 0.97, "given_back_as_sides_relax_J_per_m2": {"film": 0.07, "ceramic": 1.01}, "contact_angle_degrees": 121, "metal_surface_energy_J_per_m2": 3.24, "ceramic_surface_energy_mean_of_both_faces_J_per_m2": 1.17, "first_layer_above_highest_ceramic_atom_angstrom": 1.53, "first_layer_to_nearest_ceramic_atom": {"Ru–O": {"least_angstrom": 2.06, "mean_angstrom": 2.31, "film_atoms": 13, "film_atoms_near_the_least": 11, "near_means_within_angstrom": 0.35}, "Ru–Nb": {"least_angstrom": 2.68, "mean_angstrom": 3.0, "film_atoms": 13, "film_atoms_near_the_least": 8, "near_means_within_angstrom": 0.35}}, "in_the_top_angstrom_of_a_cell_of_the_bare_face": "4 O and 2 Nb", "area_angstrom2": 81.0, "film_principal_strains": [0.0386, -0.0463], "angle_as_laid_between_film_shortest_in_plane_bond_and_face_shortest_repeat_degrees": 9.2, "k_mesh": [4, 3, 1], "electron_barrier_with_HSE06_edges_eV": 0.84, "ceramic_HSE06_gap_on_its_mesh_eV": 4.18, "barrier_range_over_the_middle_atoms_eV": 0.58, "barrier_definition": "The bulk's HSE06 conduction edge, lined up on the electrostatic potential at the slab's middle atoms, less the slab's r²SCAN+rVV10 Fermi level. The range is the span of those atoms' line-ups. That span is between single sites of a thin, relaxed slab, and isn't the mean's error. In 173 test designs the innermost atoms alone moved the mean by at most about 0.25 eV.", "bulk_HSE06_and_r2SCAN_edges_seconds_on_16_CPUs": 34, "crystals": ["Nb₂O₅ is indexed in C2/c, with a = 12.775 Å, b = 4.868 Å, c = 5.549 Å, β = 105.1°, as DFT relaxed it. It started from the Crystallography Open Database's entry 1528678, which PET-MAD relaxed first."], "structure_relaxed_by_PET_MAD": {"cell_angstrom": [[4.868, 5.549, 0.0], [-9.736, 5.549, 0.0], [0.0, 0.0, 30.664]], "elements": ["O", "O", "O", "O", "O", "O", "Nb", "Nb", "Nb", "Nb", "Nb", "Nb", "O", "O", "O", "O", "O", "O", "O", "O", "O", "O", "O", "O", "O", "O", "O", "O", "O", "O", "Nb", "Nb", "Nb", "Nb", "Nb", "Nb", "O", "O", "O", "O", "O", "O", "O", "O", "O", "O", "O", "O", "Nb", "Nb", "Nb", "Nb", "Nb", "Nb", "O", "O", "O", "O", "O", "O", "O", "O", "O", "O", "O", "O", "O", "O", "O", "O", "O", "O", "Nb", "Nb", "Nb", "Nb", "Nb", "Nb", "O", "O", "O", "O", "O", "O", "Ru", "Ru", "Ru", "Ru", "Ru", "Ru", "Ru", "Ru", "Ru", "Ru", "Ru", "Ru", "Ru", "Ru", "Ru", "Ru", "Ru", "Ru", "Ru", "Ru", "Ru", "Ru", "Ru", "Ru", "Ru", "Ru", "Ru", "Ru", "Ru", "Ru", "Ru", "Ru", "Ru", "Ru", "Ru", "Ru", "Ru", "Ru", "Ru", "Ru", "Ru", "Ru", "Ru", "Ru", "Ru", "Ru", "Ru", "Ru", "Ru", "Ru", "Ru", "Ru"], "positions_angstrom": [[-5.029, 3.456, 5.5], [-5.029, 9.005, 5.5], [-0.161, 3.456, 5.5], [-4.705, 6.231, 5.501], [0.163, 0.683, 5.501], [0.163, 6.231, 5.501], [-3.788, 10.16, 6.29], [1.08, 4.612, 6.29], [-3.788, 4.612, 6.29], [-1.082, 7.386, 6.291], [-5.95, 7.386, 6.291], [-1.082, 1.837, 6.291], [-2.546, 8.746, 6.31], [2.322, 3.198, 6.31], [-2.546, 3.198, 6.31], [-2.32, 5.971, 6.31], [-7.188, 5.971, 6.31], [2.548, 5.971, 6.31], [-0.503, 7.501, 8.089], [-5.371, 7.501, 8.089], [-0.503, 1.952, 8.089], [-4.365, 10.275, 8.088], [0.503, 4.726, 8.088], [-4.365, 4.726, 8.088], [-2.711, 6.636, 9.42], [-7.579, 6.636, 9.42], [2.157, 6.636, 9.42], [-2.157, 9.411, 9.42], [2.711, 3.862, 9.42], [-2.157, 3.862, 9.42], [-1.182, 7.946, 9.815], [-6.05, 7.946, 9.815], [-1.182, 2.398, 9.815], [-8.554, 5.172, 9.814], [1.182, 5.172, 9.814], [-3.686, 5.172, 9.814], [-0.35, 6.066, 10.628], [-5.218, 6.066, 10.628], [-0.35, 0.518, 10.628], [-4.518, 8.84, 10.628], [0.35, 3.292, 10.628], [-4.518, 3.292, 10.628], [-2.077, 7.805, 11.768], [-6.95, 7.788, 11.746], [-2.095, 2.212, 11.74], [-7.647, 5.008, 11.774], [2.085, 5.012, 11.764], [-2.801, 4.998, 11.728], [-1.262, 5.877, 12.482], [-6.079, 5.895, 12.473], [3.654, 5.878, 12.496], [-3.591, 8.694, 12.624], [1.235, 3.115, 12.506], [-3.654, 3.078, 12.475], [-5.153, 4.424, 12.957], [-5.154, 9.953, 12.954], [-0.315, 4.415, 12.915], [-4.552, 7.213, 12.95], [0.294, 1.636, 12.904], [0.28, 7.17, 12.966], [-3.079, 9.082, 14.489], [1.736, 3.5, 14.35], [-2.91, 3.492, 14.237], [-2.002, 6.311, 14.248], [-6.712, 6.463, 14.251], [3.14, 6.324, 14.354], [-4.49, 10.974, 16.494], [0.228, 5.316, 15.835], [-4.423, 5.484, 15.659], [-0.39, 8.21, 15.75], [-4.978, 8.211, 16.516], [-0.38, 2.502, 16.536], [-3.454, 9.433, 16.352], [1.179, 3.623, 16.139], [-3.6, 3.786, 15.928], [-1.19, 6.53, 15.908], [-5.959, 6.608, 15.94], [-1.457, 0.892, 16.185], [-2.487, 7.332, 17.164], [-7.538, 7.602, 16.694], [-3.007, 1.88, 16.644], [-6.698, 5.051, 16.774], [2.749, 4.701, 16.712], [-2.117, 4.627, 16.738], [0.361, 4.602, 18.844], [-0.634, 2.136, 18.722], [2.943, 4.921, 18.765], [-1.104, 6.732, 18.866], [-2.22, 4.222, 18.773], [1.558, 7.194, 18.714], [-3.751, 6.267, 18.84], [-4.849, 3.697, 18.838], [-5.187, 8.386, 18.716], [-6.38, 5.723, 18.766], [-2.6, 8.821, 18.824], [-7.802, 7.942, 18.737], [-9.066, 5.404, 18.738], [0.362, 6.173, 20.87], [-0.833, 3.554, 20.877], [2.96, 6.576, 20.806], [-1.168, 8.281, 20.956], [-2.313, 5.691, 20.9], [-3.423, 3.135, 20.85], [-3.817, 7.851, 20.873], [-4.952, 5.262, 20.864], [-5.338, 9.947, 20.827], [-6.417, 7.406, 20.842], [-7.597, 4.841, 20.858], [1.79, 3.966, 20.866], [-9.035, 7.003, 20.833], [0.402, 4.573, 23.036], [-0.722, 2.012, 23.036], [3.023, 5.0, 23.036], [-1.096, 6.707, 23.036], [-2.22, 4.146, 23.036], [1.525, 7.134, 23.036], [-3.718, 6.281, 23.036], [-4.841, 3.72, 23.036], [-5.216, 8.415, 23.036], [-6.339, 5.854, 23.036], [-2.594, 8.842, 23.036], [-7.837, 7.988, 23.036], [-8.96, 5.427, 23.036], [0.277, 6.138, 25.164], [-0.847, 3.577, 25.164], [2.898, 6.565, 25.164], [-1.221, 8.272, 25.164], [-2.345, 5.712, 25.164], [-3.468, 3.151, 25.164], [-3.842, 7.846, 25.164], [-4.966, 5.285, 25.164], [-5.34, 9.98, 25.164], [-6.464, 7.419, 25.164], [-7.587, 4.858, 25.164], [1.775, 4.004, 25.164], [-9.085, 6.992, 25.164]]}, "structure_relaxed_by_DFT": {"cell_angstrom": [[4.868, 5.549, 0.0], [-9.736, 5.549, 0.0], [0.0, 0.0, 30.664]], "elements": ["O", "O", "O", "O", "O", "O", "Nb", "Nb", "Nb", "Nb", "Nb", "Nb", "O", "O", "O", "O", "O", "O", "O", "O", "O", "O", "O", "O", "O", "O", "O", "O", "O", "O", "Nb", "Nb", "Nb", "Nb", "Nb", "Nb", "O", "O", "O", "O", "O", "O", "O", "O", "O", "O", "O", "O", "Nb", "Nb", "Nb", "Nb", "Nb", "Nb", "O", "O", "O", "O", "O", "O", "O", "O", "O", "O", "O", "O", "O", "O", "O", "O", "O", "O", "Nb", "Nb", "Nb", "Nb", "Nb", "Nb", "O", "O", "O", "O", "O", "O", "Ru", "Ru", "Ru", "Ru", "Ru", "Ru", "Ru", "Ru", "Ru", "Ru", "Ru", "Ru", "Ru", "Ru", "Ru", "Ru", "Ru", "Ru", "Ru", "Ru", "Ru", "Ru", "Ru", "Ru", "Ru", "Ru", "Ru", "Ru", "Ru", "Ru", "Ru", "Ru", "Ru", "Ru", "Ru", "Ru", "Ru", "Ru", "Ru", "Ru", "Ru", "Ru", "Ru", "Ru", "Ru", "Ru", "Ru", "Ru", "Ru", "Ru", "Ru", "Ru"], "positions_angstrom": [[-5.029, 3.456, 5.5], [-5.029, 9.005, 5.5], [-0.161, 3.456, 5.5], [-4.705, 6.231, 5.501], [0.163, 0.683, 5.501], [0.163, 6.231, 5.501], [-3.788, 10.16, 6.29], [1.08, 4.612, 6.29], [-3.788, 4.612, 6.29], [-1.082, 7.386, 6.291], [-5.95, 7.386, 6.291], [-1.082, 1.837, 6.291], [-2.546, 8.746, 6.31], [2.322, 3.198, 6.31], [-2.546, 3.198, 6.31], [-2.32, 5.971, 6.31], [-7.188, 5.971, 6.31], [2.548, 5.971, 6.31], [-0.503, 7.501, 8.089], [-5.371, 7.501, 8.089], [-0.503, 1.952, 8.089], [-4.365, 10.275, 8.088], [0.503, 4.726, 8.088], [-4.365, 4.726, 8.088], [-2.711, 6.636, 9.42], [-7.579, 6.636, 9.42], [2.157, 6.636, 9.42], [-2.157, 9.411, 9.42], [2.711, 3.862, 9.42], [-2.157, 3.862, 9.42], [-1.182, 7.946, 9.815], [-6.05, 7.946, 9.815], [-1.182, 2.398, 9.815], [-8.554, 5.172, 9.814], [1.182, 5.172, 9.814], [-3.686, 5.172, 9.814], [-0.35, 6.066, 10.628], [-5.218, 6.066, 10.628], [-0.35, 0.518, 10.628], [-4.518, 8.84, 10.628], [0.35, 3.292, 10.628], [-4.518, 3.292, 10.628], [-2.102, 7.798, 11.723], [-6.944, 7.793, 11.715], [-2.091, 2.223, 11.723], [-7.669, 5.004, 11.736], [2.088, 5.002, 11.732], [-2.811, 4.994, 11.711], [-1.258, 5.886, 12.481], [-6.112, 5.909, 12.464], [3.657, 5.898, 12.466], [-3.588, 8.691, 12.611], [1.27, 3.143, 12.604], [-3.613, 3.114, 12.587], [-5.171, 4.448, 12.925], [-5.147, 9.975, 12.957], [-0.322, 4.41, 12.901], [-4.587, 7.236, 12.974], [0.281, 1.646, 12.933], [0.236, 7.192, 12.938], [-2.999, 9.119, 14.394], [1.789, 3.542, 14.333], [-3.025, 3.487, 14.3], [-2.058, 6.333, 14.184], [-6.802, 6.477, 14.182], [2.974, 6.377, 14.211], [-4.505, 11.075, 16.376], [0.323, 5.394, 15.526], [-4.434, 5.596, 15.644], [-0.44, 8.253, 15.639], [-4.924, 8.324, 16.43], [-0.43, 2.49, 16.465], [-3.427, 9.578, 16.235], [1.049, 3.712, 16.247], [-3.712, 3.892, 16.163], [-1.108, 6.544, 15.787], [-5.936, 6.751, 15.819], [-1.51, 0.92, 16.011], [-2.417, 7.325, 17.145], [-7.51, 7.743, 16.603], [-3.005, 1.908, 16.591], [-6.74, 5.238, 16.662], [2.765, 4.795, 16.658], [-2.049, 4.702, 16.59], [0.448, 4.66, 18.726], [-0.596, 2.178, 18.647], [3.02, 5.0, 18.693], [-1.056, 6.784, 18.752], [-2.132, 4.283, 18.642], [1.611, 7.234, 18.645], [-3.648, 6.355, 18.735], [-4.775, 3.778, 18.684], [-5.126, 8.471, 18.623], [-6.319, 5.781, 18.645], [-2.528, 8.87, 18.658], [-7.734, 8.014, 18.641], [-8.982, 5.469, 18.657], [0.407, 6.212, 20.77], [-0.746, 3.638, 20.754], [3.015, 6.637, 20.721], [-1.096, 8.355, 20.827], [-2.251, 5.76, 20.772], [-3.368, 3.215, 20.734], [-3.742, 7.918, 20.756], [-4.883, 5.318, 20.739], [-5.259, 10.016, 20.718], [-6.35, 7.472, 20.734], [-7.522, 4.894, 20.746], [1.862, 4.043, 20.759], [-8.969, 7.057, 20.717], [0.471, 4.636, 22.88], [-0.653, 2.075, 22.88], [3.092, 5.063, 22.88], [-1.027, 6.77, 22.88], [-2.151, 4.209, 22.88], [1.594, 7.197, 22.88], [-3.648, 6.343, 22.88], [-4.772, 3.782, 22.88], [-5.146, 8.477, 22.88], [-6.27, 5.916, 22.88], [-2.525, 8.904, 22.88], [-7.768, 8.051, 22.88], [-8.891, 5.49, 22.88], [0.346, 6.201, 25.008], [-0.778, 3.64, 25.008], [2.967, 6.628, 25.008], [-1.152, 8.335, 25.008], [-2.275, 5.774, 25.008], [-3.399, 3.213, 25.008], [-3.773, 7.908, 25.008], [-4.897, 5.347, 25.008], [-5.271, 10.042, 25.008], [-6.395, 7.482, 25.008], [-7.518, 4.921, 25.008], [1.844, 4.067, 25.008], [-9.016, 7.055, 25.008]]}, "notes_on_the_results": {"warnings": ["The ceramic's top, from which the height is taken, is at its highest O, and 0.29 Å above the bare face's. Of the atoms in its outer 1 Å, 4 of 12 O have risen by 0.29 to 0.41 Å, 3 of 6 Nb have risen by 0.12 to 0.19 Å, 8 of 12 O have sunk by 0.18 to 0.51 Å and 2 of 6 Nb have sunk by 0.24 to 0.26 Å. The rest have kept their heights within 0.1 Å."]}, "run_times": ["search of a film's placings with PET-MAD (136 atoms): 91 s on 16 vCPUs (Intel Xeon).", "r²SCAN+rVV10 relaxation of a slab, 5 runs (52 to 136 atoms): 62 to 3,440 s each on 16 vCPUs (AMD EPYC, Intel Xeon).", "r²SCAN+rVV10 levels of a slab (136 atoms): 109 s on 16 vCPUs (AMD EPYC)."]}